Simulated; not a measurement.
{"material": "amorphous SiO₂/largely crystalline HfO₂ with an oxide layer of 75% W and 25% Lu", "family": "dipole layers between amorphous silica and largely crystalline hafnia", "design": {"dopant": "Lu", "codopant": "W", "share": 75}, "added_cations_1e14_per_cm2": {"Lu": 1.81, "W": 5.44}, "method": "Learned potentials made this structure. NEP89 quenched the two films, and PET-MAD relaxed them, and then, with every mass set to 25 u, melted the middle of the stack at 5000 K, held it at 3200 K for 4.5 ps, cooled it to 1400 K in 9 ps and then to 100 K, and relaxed it. r²SCAN at 500 eV (PAW, Γ point, dipole correction) then relaxed it for up to 12 steps, towards 0.12 eV/Å. Atoms tagged 0 stayed where the potentials put them, and those tagged 2 moved as one body. The undoped stacks' and crystalline oxides' values were calculated beforehand in the DFT code, with the same PAW files. A threshold shift is the vacuum step of a blank, which is the same stack with a layer of HfO₂, less this stack's.", "check_against_measurements": "This method missed its check: for six elements, differences between mean shifts were 0.32 V off, where 0.25 was allowed and predicting no change gives 0.44. That supports a large change's direction, and not its size. The other quantities are unchecked. No measured shift was compared for Lu. No measured shift was compared for W.", "limits": "There is no silicon channel, gate metal or fixed charge, and the layer was put at the interface by hand. The potentials have no explicit long-range electrostatics. PET-MAD's energies favour large dipoles more than r²SCAN's do, so it probably exaggerates differences between layers. The slab's free faces can set its gap. The melt's height is fixed by an assumed volume for each oxide, which the added thickness mostly repeats.", "note": "This is one small glass. Its step scatters from glass to glass by 0.6 to 1.2 V, depending on the layer, so only the mean of many is a prediction. A state's shares are as the DFT code divides it among the atoms, and another division would give other shares.", "zero_of_the_shifts": "The blank only adds HfO₂ to HfO₂, which should shift nothing, yet its vacuum step lies 0.26 ± 0.05 V from that of the stack with no layer, for an unknown cause. So the zero of these shifts is unsure by about that much, and those from the blank were mostly more negative than the measured ones. This layer's mean shift is negative from the blank and positive from the stack with no layer, so the calculation doesn't show which way it moves a threshold.", "threshold_shift_of_all_cells_V": {"mean": -0.038, "standard_error": 0.074, "cells": 126, "mean_from_the_stack_with_no_layer": 0.243}, "r2SCAN": {"vacuum_step_hafnia_less_silica_eV": -1.28, "slab_gap_eV": 2.429, "highest_filled_state_shares": {"Si": 0.0, "O": 0.95, "Hf": 0.05, "W": 0.0, "Lu": 0.0}, "lowest_empty_state_shares": {"Si": 0.01, "O": 0.38, "Hf": 0.02, "W": 0.59, "Lu": 0.0}, "threshold_shift_V": -0.573, "largest_force_left_eV_per_angstrom": 0.078, "dopants": {"Lu": {"effective_coordination_number": 5.07, "oxygen_bond_angstrom": 2.177, "share_of_its_oxygens_on_Si": 0.36, "share_of_its_oxygens_on_Hf": 0.55}, "W": {"effective_coordination_number": 4.5, "oxygen_bond_angstrom": 1.834, "share_of_its_oxygens_on_Si": 0.16, "share_of_its_oxygens_on_Hf": 0.6}}, "Si_O_Si_bridges": 44, "oxygens_on_one_Si": 8, "O_O_bonds": 0}, "structure_from_the_learned_potentials": {"cell_angstrom": [10.5, 10.5, 30.0], "elements": "Si Si Si O O O O O Si O O O O O O O O O Si O Si O O O Si O O O O O Si O Si O O Si Si O Si Si Si O O O Si O O O Si O O Si O Si Si O O O O O O O O Si O O O Si Si O Si Si Hf O O Hf Hf O Hf O O O O O O Hf O Hf O Hf Hf O O Hf Hf O O O O Hf O O Hf O O O O Hf Hf Hf O Hf O O O O O Hf O O O O O Hf O Hf Hf O Hf O O O Hf O Hf O O O O O Hf O O O O W W Lu O Lu O O O W O O O O O W O O O O W O O O O O O W O", "tags": "10100011001001011011010010101011010110001111011001101101000110010101100012212221222112122222121212221112112111221111212111212122111122222121112111111111111111111111111111111", "positions_angstrom": [[5.026, 8.003, 11.244], [5.356, 6.507, 5.823], [5.491, 1.587, 9.183], [4.18, 5.397, 5.662], [1.628, 4.806, 5.59], [1.114, 8.47, 7.757], [4.763, 2.295, 10.466], [5.454, 3.997, 12.232], [8.049, 5.33, 6.034], [6.78, 2.412, 8.487], [4.217, 2.08, 13.425], [6.089, 2.103, 5.97], [2.906, 4.525, 7.886], [1.495, 8.718, 12.97], [0.042, 10.028, 5.958], [6.77, 4.601, 10.102], [5.506, 6.532, 11.771], [6.75, 5.894, 5.229], [3.045, 5.569, 9.11], [5.941, 9.146, 11.955], [1.043, 8.726, 6.164], [5.522, 8.014, 9.7], [2.514, 9.02, 5.605], [9.442, 9.755, 8.291], [10.48, 2.153, 9.29], [4.476, 9.098, 7.509], [6.236, 1.265, 12.292], [7.927, 3.803, 6.543], [9.135, 1.626, 13.371], [8.487, 1.21, 6.74], [8.165, 3.773, 9.97], [1.029, 3.307, 9.606], [0.017, 8.71, 8.914], [1.795, 5.631, 10.147], [3.513, 2.834, 5.949], [1.313, 4.266, 10.882], [8.976, 1.483, 11.75], [0.571, 7.324, 5.504], [4.574, 1.642, 6.322], [4.758, 7.742, 8.343], [5.12, 2.419, 12.096], [10.318, 1.419, 10.792], [6.127, 0.24, 9.827], [5.911, 6.407, 15.06], [0.358, 5.767, 5.943], [9.021, 2.762, 8.971], [0.936, 9.036, 10.271], [5.62, 6.753, 7.405], [9.351, 6.058, 8.469], [9.119, 2.82, 16.27], [9.107, 5.064, 9.692], [4.083, 9.208, 5.928], [4.304, 5.093, 9.985], [1.01, 9.365, 14.368], [9.804, 0.37, 7.162], [9.634, 7.428, 9.249], [4.896, 7.964, 5.203], [0.142, 5.61, 7.564], [4.504, 1.344, 7.927], [8.233, 0.068, 11.426], [3.431, 8.304, 11.293], [0.369, 1.413, 7.867], [4.37, 0.25, 5.504], [5.522, 5.075, 11.024], [9.456, 5.36, 5.208], [1.876, 9.232, 15.734], [3.315, 7.041, 8.509], [2.058, 9.236, 11.488], [6.614, 10.491, 11.364], [8.207, 6.273, 7.355], [3.06, 4.377, 6.262], [7.349, 2.369, 6.951], [3.695, 3.385, 20.795], [9.905, 5.142, 24.74], [6.408, 7.949, 24.796], [8.224, 5.317, 20.453], [1.158, 9.1, 24.365], [9.907, 10.392, 24.741], [8.156, 3.849, 24.369], [9.539, 4.223, 19.047], [1.157, 7.63, 22.974], [1.155, 5.106, 22.782], [2.906, 5.142, 24.736], [0.781, 0.462, 14.085], [0.481, 3.182, 14.343], [2.907, 1.266, 23.266], [1.435, 5.767, 13.732], [8.159, 9.099, 24.369], [6.404, 2.699, 24.797], [6.406, 1.263, 23.271], [1.156, 3.85, 24.364], [8.154, 2.378, 22.983], [7.209, 4.8, 17.14], [2.908, 6.516, 23.266], [8.151, 0.347, 20.49], [4.665, 10.355, 22.783], [8.883, 9.093, 20.253], [2.908, 7.952, 24.791], [4.662, 5.106, 22.784], [4.657, 3.85, 24.366], [6.181, 3.703, 14.871], [1.296, 8.881, 20.181], [10.23, 7.763, 19.732], [8.157, 7.629, 22.98], [2.645, 6.097, 16.266], [2.189, 3.843, 19.678], [8.156, 5.103, 22.786], [4.499, 2.713, 15.563], [2.738, 5.237, 18.281], [1.247, 0.239, 20.646], [4.659, 7.63, 22.978], [9.904, 1.264, 23.269], [8.6, 6.58, 18.89], [6.538, 10.445, 19.001], [0.766, 1.403, 16.407], [4.871, 8.695, 20.486], [8.156, 10.354, 22.786], [2.341, 0.095, 17.154], [6.406, 5.14, 24.743], [8.446, 6.887, 16.097], [4.135, 4.018, 17.201], [4.562, 4.848, 19.652], [1.155, 10.355, 22.782], [5.856, 3.657, 18.418], [9.91, 7.951, 24.792], [9.721, 5.526, 17.574], [4.66, 9.1, 24.367], [1.154, 2.379, 22.975], [7.365, 0.654, 17.323], [10.311, 5.474, 15.437], [0.826, 6.395, 18.43], [3.637, 10.248, 18.603], [6.408, 6.513, 23.27], [4.657, 2.38, 22.977], [9.906, 6.515, 23.268], [6.407, 10.39, 24.745], [2.908, 10.392, 24.735], [6.063, 2.126, 17.008], [2.905, 2.702, 24.79], [3.13, 6.526, 21.09], [4.828, 0.227, 20.108], [4.734, 2.305, 19.538], [9.907, 2.701, 24.794], [9.979, 1.139, 21.083], [2.868, 3.661, 14.853], [4.643, 6.95, 20.263], [10.05, 5.544, 13.362], [2.145, 1.834, 12.966], [1.25, 0.916, 18.786], [10.435, 2.452, 18.208], [7.076, 3.813, 19.931], [10.467, 4.595, 11.844], [3.57, 1.106, 16.062], [10.017, 1.795, 15.074], [10.024, 8.72, 14.741], [9.658, 7.064, 12.773], [9.85, 6.42, 21.152], [8.698, 1.256, 18.661], [1.134, 4.179, 17.098], [7.053, 5.189, 15.331], [7.169, 9.207, 16.611], [8.873, 0.248, 15.857], [9.86, 8.71, 17.625], [4.025, 6.953, 18.573], [8.863, 8.668, 16.193], [6.409, 1.051, 21.227], [3.001, 1.279, 21.117], [2.314, 3.56, 11.87], [8.33, 5.025, 13.941], [2.468, 0.27, 11.652], [8.212, 2.878, 11.334], [1.698, 4.925, 15.374], [6.361, 6.408, 20.918]]}, "structure_after_r2SCAN": {"cell_angstrom": [10.5, 10.5, 30.0], "elements": "Si Si Si O O O O O Si O O O O O O O O O Si O Si O O O Si O O O O O Si O Si O O Si Si O Si Si Si O O O Si O O O Si O O Si O Si Si O O O O O O O O Si O O O Si Si O Si Si Hf O O Hf Hf O Hf O O O O O O Hf O Hf O Hf Hf O O Hf Hf O O O O Hf O O Hf O O O O Hf Hf Hf O Hf O O O O O Hf O O O O O Hf O Hf Hf O Hf O O O Hf O Hf O O O O O Hf O O O O W W Lu O Lu O O O W O O O O O W O O O O W O O O O O O W O", "tags": "10100011001001011011010010101011010110001111011001101101000110010101100012212221222112122222121212221112112111221111212111212122111122222121112111111111111111111111111111111", "positions_angstrom": [[5.073, 7.964, 11.214], [5.356, 6.507, 5.823], [5.5, 1.556, 9.16], [4.18, 5.397, 5.662], [1.628, 4.806, 5.59], [1.114, 8.47, 7.757], [4.768, 2.264, 10.421], [5.508, 3.96, 12.154], [8.049, 5.33, 6.034], [6.78, 2.412, 8.487], [4.247, 2.026, 13.296], [6.089, 2.103, 5.97], [2.906, 4.525, 7.886], [1.533, 8.615, 12.831], [0.042, 10.028, 5.958], [6.716, 4.597, 9.974], [5.556, 6.5, 11.74], [6.75, 5.894, 5.229], [3.025, 5.574, 9.104], [5.979, 9.11, 11.932], [1.043, 8.726, 6.164], [5.571, 7.988, 9.675], [2.514, 9.02, 5.605], [9.442, 9.755, 8.291], [10.48, 2.188, 9.235], [4.476, 9.098, 7.509], [6.286, 1.221, 12.23], [7.927, 3.803, 6.543], [9.058, 1.622, 13.235], [8.487, 1.21, 6.74], [8.105, 3.759, 9.854], [1.066, 3.303, 9.52], [0.017, 8.71, 8.914], [1.76, 5.626, 10.128], [3.513, 2.834, 5.949], [1.318, 4.227, 10.817], [8.936, 1.462, 11.62], [0.571, 7.324, 5.504], [4.574, 1.642, 6.322], [4.758, 7.742, 8.343], [5.18, 2.387, 12.014], [10.306, 1.448, 10.72], [6.121, 0.195, 9.779], [5.748, 6.395, 14.919], [0.358, 5.767, 5.943], [9.043, 2.812, 8.869], [0.957, 9.041, 10.232], [5.62, 6.753, 7.405], [9.351, 6.058, 8.469], [9.074, 2.725, 16.089], [9.051, 5.069, 9.677], [4.083, 9.208, 5.928], [4.254, 5.093, 10.009], [0.961, 9.273, 14.174], [9.804, 0.37, 7.162], [9.64, 7.425, 9.251], [4.896, 7.964, 5.203], [0.142, 5.61, 7.564], [4.504, 1.344, 7.927], [8.256, 0.013, 11.309], [3.483, 8.266, 11.215], [0.369, 1.413, 7.867], [4.37, 0.25, 5.504], [5.526, 5.059, 10.968], [9.456, 5.36, 5.208], [1.812, 9.131, 15.538], [3.315, 7.041, 8.509], [2.114, 9.194, 11.396], [6.638, 10.439, 11.302], [8.207, 6.273, 7.355], [3.06, 4.377, 6.262], [7.349, 2.369, 6.951], [3.664, 3.227, 20.484], [9.94, 4.98, 24.406], [6.444, 7.787, 24.462], [8.253, 5.163, 20.165], [1.194, 8.938, 24.031], [9.942, 10.23, 24.407], [8.191, 3.688, 24.035], [9.531, 4.106, 18.801], [1.192, 7.469, 22.64], [1.19, 4.944, 22.448], [2.941, 4.981, 24.402], [0.696, 0.359, 13.863], [0.467, 3.094, 14.168], [2.942, 1.105, 22.932], [1.356, 5.702, 13.506], [8.194, 8.938, 24.035], [6.439, 2.538, 24.462], [6.441, 1.102, 22.937], [1.192, 3.689, 24.03], [8.19, 2.217, 22.649], [7.157, 4.768, 16.914], [2.943, 6.355, 22.932], [8.183, 0.216, 20.161], [4.7, 10.194, 22.449], [8.868, 8.947, 19.955], [2.943, 7.791, 24.457], [4.697, 4.945, 22.45], [4.692, 3.688, 24.032], [6.14, 3.713, 14.668], [1.302, 8.733, 19.805], [10.214, 7.628, 19.406], [8.193, 7.468, 22.646], [2.602, 5.973, 16.006], [2.161, 3.672, 19.345], [8.191, 4.941, 22.452], [4.5, 2.636, 15.359], [2.71, 5.147, 18.011], [1.266, 0.062, 20.344], [4.695, 7.469, 22.644], [9.94, 1.102, 22.935], [8.578, 6.446, 18.597], [6.569, 10.376, 18.684], [0.774, 1.321, 16.183], [4.961, 8.559, 20.16], [8.191, 10.192, 22.452], [2.369, -0.018, 16.908], [6.441, 4.979, 24.409], [8.335, 6.806, 15.814], [4.089, 3.923, 16.967], [4.534, 4.714, 19.404], [1.19, 10.194, 22.448], [5.838, 3.58, 18.163], [9.945, 7.79, 24.458], [9.668, 5.38, 17.29], [4.696, 8.938, 24.033], [1.19, 2.217, 22.641], [7.388, 0.602, 17.037], [10.228, 5.38, 15.192], [0.791, 6.273, 18.121], [3.696, 10.093, 18.303], [6.443, 6.352, 22.936], [4.693, 2.219, 22.643], [9.941, 6.353, 22.934], [6.442, 10.228, 24.411], [2.943, 10.231, 24.401], [6.072, 2.066, 16.74], [2.94, 2.541, 24.456], [3.136, 6.445, 20.76], [4.857, 0.096, 19.813], [4.74, 2.179, 19.241], [9.942, 2.54, 24.46], [10.018, 1.004, 20.754], [2.842, 3.566, 14.641], [4.678, 6.826, 19.955], [9.958, 5.518, 13.132], [2.152, 1.781, 12.886], [1.339, 0.813, 18.527], [10.523, 2.364, 18.018], [7.081, 3.666, 19.642], [10.413, 4.443, 11.721], [3.548, 1.016, 15.792], [9.988, 1.714, 14.894], [9.99, 8.577, 14.483], [9.677, 7.01, 12.419], [9.883, 6.281, 20.829], [8.78, 1.109, 18.353], [1.079, 4.075, 16.835], [6.962, 5.231, 15.119], [7.128, 9.171, 16.314], [8.894, 0.14, 15.583], [9.791, 8.591, 17.349], [4.096, 6.805, 18.257], [8.801, 8.578, 15.911], [6.444, 0.915, 20.908], [3.028, 1.106, 20.795], [2.323, 3.514, 11.792], [8.207, 5.106, 13.66], [2.534, 0.221, 11.582], [8.117, 2.814, 11.182], [1.637, 4.809, 15.112], [6.389, 6.26, 20.606]]}, "run_times": ["melt and quench of 2 cells with the learned potential PET-MAD, 64 runs (173 atoms): 2,756 to 6,761 s each on 4 vCPUs (AMD EPYC, Intel Xeon).", "r²SCAN relaxation, 127 runs (173 atoms): 136 to 1,190 s each on 16 vCPUs (AMD EPYC, Intel Xeon).", "HSE06 single point, 4 runs (173 atoms): 491 to 932 s each on 16 vCPUs (AMD EPYC, Intel Xeon)."]}